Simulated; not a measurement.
{"formula": "Cu2CdI4", "space_group": "P-42m", "property": "refractive index and optical absorption", "method": {"name": "r²SCAN+rVV10 by independent particles, moved to HSE06's gap, without excitons, local fields, phonons or spin–orbit coupling", "program": "dft", "known_error": "In our tests on 54 crystals with direct gaps over 1.2 eV, it missed the refractive index measured below the gap by 3% on average, while Abbe numbers were about a quarter too high, and absorption near the edge was often only half the measured."}, "notes": ["The onsets share the error of HSE06's gap. In our tests on 80 compounds of Cu or Ag, HSE06 missed the measured gap by 0.35 eV on average, and was usually too narrow.", "The remaining notes are on the crystal's structure and ground state.", "r²SCAN binds monovalent Cu in halides too weakly against divalent Cu and the metal, by 0.3 to 0.5 eV for each Cu atom in our tests against measurement. So it makes the real CuCl, CuBr and CuI unstable, and halides with less Cu too stable.", "r²SCAN+rVV10 puts Cu's and Ag's filled d levels too high, so such a compound's gap is typically 1 to 2 eV too narrow, and can close.", "With spin–orbit coupling a gap in r²SCAN+rVV10 is usually too narrow, so it needn't be nearer the real one than the gap without."], "caution": "Some of these results are doubtful; see the notes after them.", "values": {"refractive_index_at_long_wavelengths": 2.22, "electronic_permittivity": 4.91, "refractive_index_at_589_nm": 2.35, "refractive_index_at_589_nm_by_polarisation": {"across c": 2.35, "along c": 2.34}, "birefringence_at_long_wavelengths": 0.009, "birefringence_at_589_nm": 0.006, "abbe_number": null, "onset_of_direct_absorption_at_1_per_μm_eV": 2.46, "onset_above_band_gap_eV": 0.03, "onset_of_direct_absorption_at_10_per_μm_eV": 3.54, "direct_absorption_at_589_nm_per_μm": 0, "efficiency_of_an_ideal_solar_cell_0.5_μm_thick_by_direct_absorption_percent": 12.5}, "structure": {"cell": {"a": 6.065, "c": 6.145}, "sites": [["Cu", "2e", 0.5, 0, 0], ["Cd", "1b", 0.5, 0.5, 0.5], ["I", "4n", 0.2325, 0.2325, 0.24]], "relaxed_in": "r²SCAN+rVV10", "starting_structure": "a calculated one from the Open Quantum Materials Database"}, "ground_state": {"method": "r²SCAN+rVV10", "program": "dft", "energy_above_hull_meV_per_atom": 32, "magnetic_order": "none"}, "notes_on_the_results": {"notes": ["Every transition is moved up by 0.89 eV, which makes the least direct gap 2.43 eV, as in HSE06. That is also its band gap.", "The transition across r²SCAN+rVV10's least direct gap, at Γ, is allowed: its Kane energy 2|p|²/m is 2.71 eV, as a mean over polarisations (2.7 across c and 2.8 along c). That is summed over the 3 transitions within about 0.03 eV of the lowest.", "The polarisations' onsets lie close together: their spread, from where one reaches 1 per μm to where all do, is 0.01 eV.", "Up to 9 eV, the mean ε₂, smoothed by 0.1 eV, has a peak of 9.1 at 8.0 eV.", "The mean index rises by 0.1493 from 656 to 486 nm, for an Abbe number of 9.0, which doesn't count, since the crystal absorbs at or near those wavelengths.", "Sunlight (AM1.5G) offers 7.1 mA/cm² above the band gap of 2.43 eV, of which a film 500 nm thick on a mirror, with no reflection at its front, absorbs 6.4. With only the radiative loss of a perfect absorber with that gap, a film's efficiency would be 12.5%.", "Spin–orbit coupling, which is left out, narrows the least direct gap by 0.23 eV, and may move the onsets by as much."]}, "run_times": {"this_property": ["HSE06 single point with band energies (7 atoms, 54 k-points, bands at 4 k-points): 47 s on 16 vCPUs (Intel Xeon).", "r²SCAN+rVV10 single point with independent-particle optics (7 atoms, 5×5×5 k-mesh, 103 bands, k·p interpolation between the k-points): 76 s on 4 vCPUs (Intel Xeon).", "r²SCAN+rVV10 single point with independent-particle optics (7 atoms, 5×5×5 k-mesh, 1 k-point for the optics, 15 empty bands): 45 s on 4 vCPUs (Intel Xeon).", "Together these used 21 vCPU-minutes."]}}